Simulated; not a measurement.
{"property": "cleavage", "host": "Zr", "host_structure": "hcp", "plane": "(1 1 -2 0)", "series": ["The cleavage of hcp Zr", "The cleavage of hcp crystals on (1 1 -2 0)"], "definition": "The work of separation is the energy to part the crystal at a cut, per unit area, and so is the sum of the two new faces' energies. The rigid one moves the two sides apart with no atom relaxed, and the traction is its slope with the opening. The cut is the one with the lowest relaxed work that was found in the plane's own cell, and the lowest work also counts any wider cell that was searched. Griffith's toughness is the stress intensity at which a sharp mode-I crack on this plane releases the lowest work, by anisotropic elasticity in plane strain. It is given as a range over the directions of the crack's front. It leaves out lattice trapping and plastic flow, so a ductile metal's real toughness is far higher. The z axis is the plane's normal, so a slab's upper face is (1 1 -2 0).", "method": "r²SCAN in VASP 6.6.1 (a patched build), on 20 atoms that are 16.2 Å thick, in a cell of 5.15 × 5.62 Å, with about 12.5 Å of vacuum once they're apart. The learned potential PET-MAD ranked 2 cuts of the plane's own cell, and searched the lowest for other forms, in 64 relaxations from shakes and bursts of heat. It searched 3 doubled cells likewise, for reconstructions and stepped cuts, in 257 more. r²SCAN then relaxed the starts that are listed, and every value and structure here is DFT's. No atom was added or removed, and a reconstruction of a longer period would be missed. Proposed forms in which a layer peels off, or a whole dense plane of a clean face slides onto other sites, were left out, since in a metastable crystal they begin another phase. The slab's middle, with 4 of its atoms, was held as in the crystal. The rest was relaxed on 48 k-points, and the energy is on 100 k-points, with Methfessel–Paxton smearing of 0.16 eV and, where its faces differ, a dipole correction. A relaxation had that only if the slab has a gap and its two vacuum levels differ by over 1 eV. The closed cell has the same points in the plane, and its cut was opened by lengthening its third vector, with fewer points along that as it opens, which can move the curve's tail by up to 3% of the work. All values are from plane waves to 600 eV and the PAW dataset Zr_sv_GW. Stresses were corrected for the basis's Pulay stress. Moments, parallel on each face, were tried on any d elements among the atoms that lose bonds. A magnetic state is given if it's over 4 meV lower, so where moments are just setting in, a traction can be too high by a few per cent of the peak. PBEsol, RPBE and r²SCAN+rVV10 repeated the key energies, and the traction at r²SCAN's peak, as single points on its structures, strained to their own lattices, but for r²SCAN+rVV10, which is on r²SCAN's. The other functionals had the starting moments of r²SCAN's magnetic states, and tried no others. Bader's charges aren't given, since this crystal's density seems to have maxima between its atoms, each of which critic2 gives to one neighbour by chance. Neighbours are listed out to 3.89 Å, or to 1.22 times the nearest one's distance if that is more, and gaps are those on the k-mesh. There is no spin–orbit coupling, zero-point motion or temperature.", "known_errors": "The main method missed its check against published measurements, most of them taken from abstracts or at second hand: Griffith's toughness was off by 64% (1.3 MPa√m) at the median of 12 measured planes of metallic crystals, and too low in 9, as plastic flow adds to the real one, and the order was right in 60% of the pairs whose measurements differ by over 30%. The plane of lowest toughness was one that is seen to cleave most readily in 36 of 47 crystals. In a sample of planes, a finer k-mesh or a thicker slab moved the work by under 1%, but by 3% where a face reconstructs deeply. Single points in a second code, our DFT code, on the same structures gave most works within 2%, and all within about 4%. With dispersion a slab still attracts its images: twice the vacuum raised such functionals' works by up to 0.013 J/m², which is 3% of a layered crystal's. A harder search of the wider cells was then added wherever a wider form competes, except in metallic elements, but such a plane may have a still lower one. The traction is that of the cut of the lowest rigid work, and on the learned potential another cut's peak is over 10% lower in 4% of planes.", "doubts": ["Some of these results are doubtful; see the notes after them."], "rigid_work_of_separation_J_per_m2": {"r2SCAN": 3.74, "PBEsol": 3.9, "RPBE": 3.31, "r2SCAN+rVV10": 4.12}, "relaxed_work_of_separation_J_per_m2": {"r2SCAN": 3.53, "PBEsol": 3.68, "RPBE": 3.09, "r2SCAN+rVV10": 3.9}, "agreement_on_the_lowest_work": "The methods span 0.81 J/m², or 23% of their mean size.", "peak_traction_GPa": {"r2SCAN": 17.4, "PBEsol": 17.7, "RPBE": 15.3, "r2SCAN+rVV10": 18.2}, "agreement_on_the_traction": "The methods span 2.9 GPa, or 17% of their mean size.", "opening_at_the_peak_r2SCAN_ang": 0.8, "Griffith_toughness_r2SCAN_MPa_sqrt_m": [0.64, 0.67], "stiffness_along_the_normal_r2SCAN_GPa": 153, "cut": {"bonds_broken_in_the_cell": "4 Zr–Zr of 3.19 Å, 8 Zr–Zr of 3.25 Å", "outermost_atoms": "2 Zr on both faces", "gap_between_its_atomic_planes_ang": 1.62, "bonds_broken_per_nm2": 41.4, "rigid_work_per_broken_bond_r2SCAN_eV": 0.56}, "perfect_crystal_r2SCAN": {"space_group": "P6_3/mmc (194)", "conventional_cell_to_which_the_indices_refer": {"a_ang": 3.246, "c_ang": 5.153, "gamma": 120.0}, "atoms": [{"element": "Zr", "neighbours_ang": "6 Zr at 3.186, 6 Zr at 3.246"}]}, "rigid_opening_r2SCAN": {"columns": ["opening_ang", "energy_J_per_m2", "traction_GPa", "largest_moment_muB"], "rows": ["0 | 0.0 | 0.01 | –", "0.15 | 0.06 | 7.48 | –", "0.3 | 0.211 | 12.1 | –", "0.45 | 0.414 | 14.7 | –", "0.6 | 0.646 | 16.3 | –", "0.8 | 0.986 | 17.4 | –", "1.05 | 1.411 | 16.7 | 0.14", "1.4 | 1.956 | 14.4 | 0.23", "1.9 | 2.581 | 10.4 | 0.32", "2.6 | 3.147 | 6.04 | 0.34", "3.6 | 3.539 | 2.35 | 0.33", "apart | 3.742 | – | 0.31"]}, "starts_on_the_coarser_mesh_r2SCAN": [{"start": "the rigid cut", "work_J_per_m2": 3.53, "ended": "as the one given"}, {"start": "the rigid cut", "cut": {"bonds_broken_in_the_cell": "6 Zr–Zr of 3.19 Å, 8 Zr–Zr of 3.25 Å", "outermost_atoms": "1 Zr on both faces", "shape": "it shares one atomic plane's atoms between the sides"}, "work_J_per_m2": 4.63}, {"start": "a shake of the best", "work_J_per_m2": 3.53}], "relaxed_slab_r2SCAN": {"work_function_eV": 3.04, "outermost_atoms_of_either_face": [{"element": "Zr", "depth_ang": 0.0, "moved_outwards_ang": -0.15, "moved_sideways_ang": 0.14, "neighbours_ang": "1 Zr at 3.031, 3 Zr at 3.102, 3 Zr at 3.351"}, {"element": "Zr", "depth_ang": 1.5, "moved_outwards_ang": -0.04, "moved_sideways_ang": 0.04, "neighbours_ang": "1 Zr at 3.031, 2 Zr at 3.101, 2 Zr at 3.135, 3 Zr at 3.184, 1 Zr at 3.210, 1 Zr at 3.280, 1 Zr at 3.348"}], "structure": {"cell_ang": [[5.153, 0.0, 0.0], [0.0, 5.623, 0.0], [0.0, 0.0, 27.1]], "atoms_ang": ["Zr -1.288 3.884 6.404", "Zr -3.864 1.739 6.404", "Zr -1.288 6.516 7.909", "Zr -3.864 4.730 7.909", "Zr -1.288 9.381 9.505", "Zr -3.864 7.487 9.505", "Zr -1.288 12.184 11.118", "Zr -3.864 10.307 11.118", "Zr -1.288 14.994 12.743", "Zr -3.864 13.120 12.743", "Zr -1.288 17.805 14.366", "Zr -3.864 15.931 14.366", "Zr -1.288 20.618 15.990", "Zr -3.864 18.741 15.990", "Zr -1.288 23.438 17.604", "Zr -3.864 21.544 17.604", "Zr -1.288 26.195 19.200", "Zr -3.864 24.410 19.200", "Zr -1.288 29.186 20.704", "Zr -3.864 27.041 20.704"]}}, "notes_on_the_results": {"doubts": ["From either of two starts, a single point for PBEsol's value kept under half the moments of the state that it repeats, so it may be another magnetic state's.", "From either of two starts, a single point for RPBE's value kept under half the moments of the state that it repeats, so it may be another magnetic state's.", "r²SCAN gave the host's atoms at the faces moments of up to 0.31 μB, though the crystal isn't a magnet. It tends to overstate metals' magnetism."]}, "run_times": ["r²SCAN relaxation of the crystal, in VASP (2 atoms): 543 s on 16 vCPUs (AMD EPYC).", "a search of cuts and their faces on the learned potential PET-MAD (20 atoms): 160 s on 16 vCPUs (AMD EPYC).", "r²SCAN relaxation of a slab, in VASP, 2 runs (20 atoms): 1,589 to 3,530 s each on 16 vCPUs (AMD EPYC).", "r²SCAN trial of moments, in VASP (20 atoms): 3,342 s on 16 vCPUs (AMD EPYC).", "r²SCAN relaxation of a slab, from a shake, in VASP (20 atoms): 2,752 s on 16 vCPUs (AMD EPYC).", "r²SCAN single point of a slab, in VASP, 4 runs (20 atoms): 800 to 6,518 s each on 16 vCPUs (AMD EPYC).", "r²SCAN single point of the closed cell, in VASP (20 atoms): 1,613 s on 16 vCPUs (AMD EPYC).", "r²SCAN single point of a partly opened cut, in VASP, 10 runs (20 atoms): 1,370 to 16,997 s each on 16 vCPUs (AMD EPYC, Intel Xeon).", "PBEsol relaxation of the crystal, in VASP (2 atoms): 96 s on 16 vCPUs (Intel Xeon).", "PBEsol single point of the closed cell, in VASP (20 atoms): 573 s on 16 vCPUs (Intel Xeon).", "PBEsol single point of a slab, in VASP, 3 runs (20 atoms): 1,139 to 3,737 s each on 16 vCPUs (AMD EPYC, Intel Xeon).", "PBEsol single point of a partly opened cut, in VASP (20 atoms): 781 s on 16 vCPUs (AMD EPYC).", "RPBE relaxation of the crystal, in VASP (2 atoms): 95 s on 16 vCPUs (AMD EPYC).", "RPBE single point of the closed cell, in VASP (20 atoms): 953 s on 16 vCPUs (AMD EPYC).", "RPBE single point of a slab, in VASP, 3 runs (20 atoms): 1,678 to 5,268 s each on 16 vCPUs (AMD EPYC, Intel Xeon).", "RPBE single point of a partly opened cut, in VASP (20 atoms): 844 s on 16 vCPUs (AMD EPYC).", "r²SCAN+rVV10 single point of the closed cell, in VASP (20 atoms): 1,568 s on 16 vCPUs (AMD EPYC).", "r²SCAN+rVV10 single point of a slab, in VASP, 2 runs (20 atoms): 2,414 to 6,076 s each on 16 vCPUs (AMD EPYC).", "r²SCAN+rVV10 single point of a partly opened cut, in VASP (20 atoms): 2,978 s on 16 vCPUs (AMD EPYC).", "a search of faces in a wider cell on the learned potential PET-MAD, 3 runs (40 atoms): 257 to 274 s each on 16 vCPUs (AMD EPYC).", "r²SCAN phonons and stiffness of the unstrained crystal, in VASP (36 atoms): 6,465 s on 32 vCPUs (AMD EPYC)."]}